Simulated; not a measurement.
{"formula": "Mg4Pt3Ag", "space_group": "R-3m", "property": "optical response and colour of a metal", "method": {"name": "r²SCAN", "program": "dft", "known_error": "In our tests on 21 metals, its reflectance near 633 nm missed the measured one by 4 percentage points in the median, but by 19 to 28 in copper, TiN and AuAl₂, and in an earlier test by 38 in VN."}, "notes": ["The spectrum is that of independent particles, without local fields or spin–orbit coupling. The free electrons' damping isn't calculated, but taken as 0.1 eV. The transitions between bands are smeared by 0.1 eV, and their lifetimes, which would smooth peaks and dips, are left out.", "A reflectance is a flat surface's at normal incidence, and the colour is that of its mirror reflection in daylight. They and ε are means over polarisations. The film is free-standing and has that mean ε, and the sunlight is AM1.5G. The sphere is far smaller than the wavelength, and a value for a range is a mean over photon energy. The dip is the lowest clear local minimum from 390 to 750 nm, and its place is only rough.", "The lowest plasmon is taken as the first energy at which ε₁ rises through zero with an ε₂ under 2, or under 5 if that zero is sharp. The strongest peak of energy loss can lie far higher. Over 8 eV ε₁ often grazes zero, so the plasmon can be many eV wide, and another zero could have counted. Its energy hasn't been tested against measurement."], "structure": {"cell": {"a": 4.491, "c": 22.026}, "sites": [["Mg", "6c", 0, 0, 0.1226], ["Mg", "6c", 0, 0, 0.3725], ["Pt", "3a", 0, 0, 0], ["Pt", "6c", 0, 0, 0.2489], ["Ag", "3b", 0, 0, 0.5]], "relaxed_in": "r²SCAN", "starting_structure": "a calculated one from the Alexandria database"}, "values": {"unscreened_plasma_energy_of_free_electrons_eV": 6.74, "least_unscreened_plasma_energy_over_polarisations_eV": 6.65, "polarisation_of_plasmon_and_onset": "none, as they are those of the mean ε", "lowest_plasmon_eV": 14.86, "interband_onset_eV": null, "reflectance_percent": {"450 nm": 67, "550 nm": 66, "633 nm": 69, "650 nm": 70}, "permittivity_at_633_nm": {"ε1": -12, "ε2": 13}, "dip_in_reflectance": {"wavelength_nm": 560, "reflectance_percent": 65}, "interband_ε2": {"0.5 eV": 100, "0.75 eV": 76, "1 eV": 28, "1.25 eV": 15, "1.5 eV": 11, "2 eV": 13, "3 eV": 6.4, "5 eV": 3.5}, "plasmonic_quality_−ε1/ε2_at_633_nm": 0.89, "colour_CIELAB": {"L*": 86, "a*": -1, "b*": 0, "C*": 1}, "sunlight_absorbed_by_an_opaque_piece_percent": 23, "daylight_through_a_10_nm_film_percent": 28, "width_of_hyperbolic_range_eV": 0.0, "absorption_of_a_small_sphere_in_water_um2_per_um3": {"400 to 700 nm": 21, "700 to 1350 nm": 2.8}, "mean_interband_ε2_from_800_to_2500_nm": 43}, "ground_state": {"method": "r²SCAN", "program": "dft", "energy_above_hull_meV_per_atom": 18, "magnetic_order": "none"}, "notes_on_the_results": {"notes": ["The free electrons' plasma energy is 6.74 eV (6.8 across c and 6.7 along c). The mean ε₁ first rises through zero at 6.27 eV, but with an ε₂ of 2.8 that is too damped to count as a plasmon. With such a loss a zero counts only if its width is under a fifth of its energy, and this one's width is more than that energy. The lowest zero that is sharp, or has little loss, is the plasmon at 14.86 eV.", "The mean ε₂ of the transitions between bands is already over 1 at 0.3 eV, the lowest energy that is looked at, so no onset is given. A clear window, in which it stays under 1 just above the plasmon, is looked for only where the plasmon lies under 5 eV.", "Between 0.5 and 5 eV, a small sphere of it in water absorbs with its most prominent peak at 4.96 eV, where its cross-section for each volume is 119 μm² per μm³ and ε is −1.8 + 3.6i. The sphere's plasmon needs ε₁ near −3.5 and a small ε₂.", "From 6.21 eV to 6.40 eV, ε₁ is negative for one polarisation and positive for another. But to count as hyperbolic it has to be larger in size than ε₂ in both, and no such range is 0.05 eV wide. Within that stretch it comes nearest at 6.25 eV, where ε is −0.04 + 2.8i across c and 0.05 + 2.9i along c."]}, "run_times": {"this_property": ["r²SCAN single point with independent-particle optics (8 atoms, 500 k-points, 112 bands, k·p interpolation between the k-points): 90 s on 4 vCPUs (AMD EPYC)."]}}